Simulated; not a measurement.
{"formula": "Ca2Pt3AgSi4", "space_group": "P-4m2", "property": "relaxed structure and formation energy", "method": {"name": "r²SCAN", "program": "dft", "known_error": "On alloys and other crystals with few anions or none in our tests, it missed measured formation enthalpies by 0.05 eV per atom and volumes by 1.5% on average. Its competing phases and elements may have used any of our builds. Put on one zero, their energies agreed within 0.13 meV per atom in nine of ten, but about one magnetic run in fifty ended in another state."}, "notes": ["A learned potential took the relaxation's first steps, and DFT finished it. No distortion of lower symmetry was looked for, except any that an order of spins or orbitals brings, so the crystal may be unstable against one.", "The values with spin–orbit coupling rest on a further run, with no atom moved. All the others leave it out.", "The hull is built from a list of measured and predicted phases of these elements, in the same method. Most of those were relaxed by a learned potential and then loosely by DFT, which in a few left the potential's cell as it was.", "In our tests the cohesive energies of 22 transition metals missed by 0.4 eV per atom on average, and a compound carries its elements' errors in proportion.", "The states at the Fermi level are averaged over about 0.1 eV.", "A label such as Pt1 counts that element's sites, in the structure's order.", "The formation energy is relative to fcc Ca, fcc Pt, fcc Ag and diamond Si.", "Our list of phases has no other structure of this formula, so none was compared."], "values": {"formation_energy_eV_per_atom": -0.829, "energy_above_hull_meV_per_atom": 25, "cohesive_energy_eV_per_atom": 5.1, "band_gap_eV": 0.0, "states_at_fermi_level_per_eV_per_atom": 0.38, "unenhanced_sommerfeld_coefficient_mJ_per_K2_per_mol_of_atoms": 0.9, "density_g_per_cm3": 8.29, "volume_Å3_per_atom": 17.75, "magnetic_order": "none", "formation_energy_with_spin_orbit_eV_per_atom": -0.824, "band_gap_with_spin_orbit_eV": 0.0, "states_at_fermi_level_with_spin_orbit_per_eV_per_atom": 0.38, "dimensions_of_bonding": 3, "is_polar": false, "nearest_neighbours_Å": {"Pt–Si": 2.39, "Ag–Si": 2.52, "Ca–Si": 3.21}, "neighbours": {"Ca": "8 Si (4 at 3.21 and 4 at 3.23 Å), 6 Pt (4 at 3.23 and 2 at 3.30 Å) and 2 Ag at 3.30 Å", "Pt1": "4 Si at 2.52 Å, 4 Ag at 2.99 Å and 4 Ca at 3.30 Å", "Pt2": "5 Si (1 at 2.39 and 4 at 2.44 Å) and 4 Ca at 3.23 Å", "Ag": "4 Si at 2.52 Å, 4 Pt at 2.99 Å and 4 Ca at 3.30 Å", "Si1 and Si2": "4 Pt at 2.44 Å, 4 Si at 2.99 Å and 4 Ca at 3.23 Å", "Si3": "3 Pt (1 at 2.39 and 2 at 2.52 Å), 2 Ag at 2.52 Å and 4 Ca at 3.21 Å"}, "shortest_distances_of_other_pairs_Å": {"Pt–Pt": 3.85}, "lowest_mixture_of_other_formulas": [{"formula": "Ca2Pt3Si5", "space_group": "Ibam", "share_of_atoms": 0.5, "formation_energy_eV_per_atom": -0.881, "structure_is_from": "the Materials Project"}, {"formula": "CaPt2Si2", "space_group": "P4/nmm", "share_of_atoms": 0.25, "formation_energy_eV_per_atom": -1.013, "structure_is_by_analogy": true}, {"formula": "CaPtSi", "space_group": "P2_13", "share_of_atoms": 0.15, "formation_energy_eV_per_atom": -1.071, "structure_is_from": "the Materials Project"}, {"formula": "Ag", "share_of_atoms": 0.1}], "energy_above_that_mixture_meV_per_atom": 25}, "structure": {"cell": {"a": 4.222, "c": 9.956}, "sites": [["Ca", "2g", 0, 0.5, 0.2549], ["Pt", "1a", 0, 0, 0], ["Pt", "2g", 0, 0.5, 0.6222], ["Ag", "1b", 0.5, 0.5, 0], ["Si", "1c", 0.5, 0.5, 0.5], ["Si", "1d", 0, 0, 0.5], ["Si", "2g", 0, 0.5, 0.8623]], "relaxed_in": "r²SCAN", "before_relaxation": {"source": "a calculated one from the Alexandria database", "space_group": "P-4m2", "cell": {"a": 4.244, "c": 10.039}, "sites": [["Ca", "2g", 0, 0.5, 0.255], ["Pt", "1a", 0, 0, 0], ["Pt", "2g", 0, 0.5, 0.6224], ["Ag", "1b", 0.5, 0.5, 0], ["Si", "1c", 0.5, 0.5, 0.5], ["Si", "1d", 0, 0, 0.5], ["Si", "2g", 0, 0.5, 0.8623]]}}, "notes_on_the_results": {"notes": ["No lower state came from starting with parallel spins."]}, "run_times": {"relaxation_and_ground_state": ["The learned potential PET-MAD, first guess at the structure, which DFT may not use (10 atoms): 10 s on 4 vCPUs (AMD EPYC).", "r²SCAN single point, 5 runs (10 atoms): from 13 s (196 k-points, light settings) to 25 s (486 k-points) on 4 vCPUs (AMD EPYC), summing to 95 s.", "r²SCAN relaxation, 2 runs (10 atoms): 10 s (256 k-points, 5 steps) and 12 s (486 k-points, 4 steps) on 16 vCPUs (AMD EPYC).", "r²SCAN single point with band energies (10 atoms, 256 k-points, bands at 126 k-points): 13 s on 16 vCPUs (AMD EPYC).", "r²SCAN single point with density of states (10 atoms, 147 k-points, 1,176-point k-mesh for the density of states): 23 s on 4 vCPUs (AMD EPYC).", "r²SCAN+SOC single point with density of states (10 atoms, 147 k-points, 1,176-point k-mesh for the density of states): 36 s on 16 vCPUs (AMD EPYC).", "Together these used 27 vCPU-minutes."]}}